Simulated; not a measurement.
{"formula": "RhAuSn4", "space_group": "Pbam", "property": "Bader charges", "method": {"name": "r²SCAN, with Bader's analysis of the density", "program": "our DFT code", "known_error": "In our tests on over 100 crystals, our DFT code's and VASP's mean charges of an element differed by 0.01 e in the median, and by about 0.3 e at most, in perchlorates, where our DFT code's match a calculation with all the electrons."}, "notes": ["A Bader charge is not an oxidation state: in a salt it's usually smaller, and in an alloy it also counts how the atoms share the space.", "Our own script averages the atoms' charges, and gives any maximum of the density on a bond between two like atoms of a non-metal or metalloid to those atoms.", "Electrons between the atoms, as in an electride, count as an atom's unless the density has a maximum there.", "The values leave out spin–orbit coupling.", "The remaining notes are on the crystal's structure and ground state.", "r²SCAN puts grey tin, the reference for Sn, about 0.1 eV per atom too far below white tin, the metal (against the real difference in Mehl et al., arXiv:2010.07168). So a metal's formation energy can be about 0.1 eV too high for each Sn atom, as our fit to measured intermetallics also finds, with a wide scatter. That changes its energy above the hull only where elemental Sn is a competing phase."], "caution": "The crystal's structure or ground state is in some doubt; see the notes after the results.", "structure": {"cell": {"a": 7.22, "b": 7.3, "c": 5.089}, "sites": [["Rh", "2a", 0, 0, 0], ["Au", "2d", 0, 0.5, 0.5], ["Sn", "4g", 0.1559, 0.3578, 0], ["Sn", "4h", 0.1455, 0.1282, 0.5]], "relaxed_in": "r²SCAN", "starting_structure": "a calculated one from the Alexandria database"}, "values": {"mean_charges_e": {"Rh": -0.76, "Au": -0.9, "Sn": 0.41}, "mean_basin_volumes_Å3": {"Rh": 21.4, "Au": 24.2, "Sn": 22.1}}, "ground_state": {"method": "r²SCAN", "program": "our DFT code", "energy_above_hull_meV_per_atom": 90, "magnetic_order": "none"}, "notes_on_the_results": {"notes": ["The remaining notes are on the crystal's structure and ground state.", "Another structure of this formula, one from Alexandria in space group P4/mmm, lies 66 meV per atom below the crystal."]}, "run_times": {"this_property": ["Our DFT code, r²SCAN single point with Bader charges (12 atoms, 350 k-points): 19 s on 16 vCPUs (Intel Xeon)."]}}